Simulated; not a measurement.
{"formula": "Ba11Ir4O24", "space_group": "I4_1/a", "property": "band gap", "method": {"name": "HSE06, without phonons or spin–orbit coupling", "program": "dft", "known_error": "In our one test on a magnet of a 4d or 5d metal HSE06's gap was about 2 eV wider than the measured one, and in 44 magnetic insulators of 3d metals it missed by 0.7 eV on average."}, "notes": ["HSE06 with spin–orbit coupling isn't set up here for magnets.", "Spin–orbit coupling, which is left out, may change this gap.", "Coordinates of k are in the reciprocal axes of the conventional cell.", "The remaining notes are on the crystal's structure and ground state.", "The magnetic orders were compared without spin–orbit coupling, which is strong on Ir, and can change which is lowest.", "r²SCAN can choose the wrong magnetic order, or give one to a crystal that really has none."], "caution": "Some of these results are doubtful; see the notes after them.", "values": {"band_gap_eV": 0.94, "gap_type": "indirect", "valence_top_at": "zone-boundary point k = (0, 0, 1)", "conduction_bottom_at": "Γ", "least_direct_gap_eV": 0.99, "least_direct_gap_at": "Γ", "band_gap_with_spin_orbit_eV": null}, "structure": {"origin_choice": 2, "cell": {"a": 12.267, "c": 16.74}, "sites": [["Ba", "4a", 0, 0.25, 0.125], ["Ba", "8e", 0, 0.25, 0.3606], ["Ba", "16f", 0.028, 0.0408, 0.7199], ["Ba", "16f", 0.2085, 0.014, 0.1353], ["Ir", "8c", 0, 0, 0], ["Ir", "8d", 0, 0, 0.5], ["O", "16f", 0.0112, 0.4875, 0.1148], ["O", "16f", 0.0732, 0.4261, 0.5835], ["O", "16f", 0.0957, 0.1183, 0.4819], ["O", "16f", 0.0988, 0.4347, 0.4243], ["O", "16f", 0.1127, 0.3872, 0.9881], ["O", "16f", 0.1112, 0.1113, 0.0025]], "relaxed_in": "r²SCAN", "starting_structure": "a guess, made by putting other elements into another crystal's structure, and relaxing or resizing it with learned potentials"}, "ground_state": {"method": "r²SCAN", "program": "dft", "energy_above_hull_meV_per_atom": 0, "band_gap_eV": 0.06, "band_gap_with_spin_orbit_eV": 0.0, "magnetic_order": "antiferromagnetic", "kind_of_order_is_decided_in_this_method": false}, "notes_on_the_results": {"notes": ["HSE06 can hold up moments and open a false gap in a compound of a 4d or 5d metal that is really a metal, as many ruthenates and molybdates are.", "The remaining notes are on the crystal's structure and ground state.", "The magnetic order is undecided, since the lowest states are too close to rank with confidence."]}, "run_times": {"this_property": ["HSE06 single point with band energies (78 atoms, 4 k-points, bands at 2 k-points, spin-polarised): 3.5 min on 32 vCPUs (AMD EPYC).", "PBEsol+U single point, 6 runs (78 atoms, 4 k-points, spin-polarised): 25 to 35 s each on 16 vCPUs (AMD EPYC), summing to 3.1 min.", "PBEsol+U search for the lowest filling of the orbitals (78 atoms, 4 k-points, spin-polarised, light settings): 8.5 min on 16 vCPUs (AMD EPYC).", "HSE06 single point with band energies (78 atoms, 4 k-points, bands at 3 k-points, spin-polarised): 83 min on 32 vCPUs (AMD EPYC).", "Together these used 49 vCPU-hours."]}}